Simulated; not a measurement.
{"formula": "ZnSe", "space_group": "F-43m", "property": "point defect", "of": {"defect": "Zr on Zn's site"}, "method": {"name": "DD-RSH-CAM supercell at one k-point, with the atoms relaxed from where r²SCAN left them after a search in PBEsol, and corrected for its size, with r²SCAN's changes of energy in a larger supercell of 128 atoms", "program": "VASP 6.6.1, with our DFT code for the band gap and the permittivities, and pydefect 0.10.1 for the correction", "known_error": "Only four levels of V to Ni in semiconductors were checked, which were 0.5 eV from measured ones on average and up to 1.2; those tests had no larger supercell, no relaxation in the hybrid and no 4d or 5d guest. This method failed a later check on impurities of many sorts, though it would have passed without the cases in Ge. It missed 6 of 24 measured levels, and we allowed at most a fifth. With each missed one put at a band edge, it was off by 19% of the gap on average, and a guess of mid-gap by 28%. That leaves out 82 more, which it hadn't settled or hadn't been run for. Of the 17 in hosts other than Ge it missed 3, and was off by 14%, against that guess's 25%."}, "notes": ["Charges from +2 to 0 were calculated, in a supercell of 54 atoms whose images lie 12.0 Å apart. There, at one mean-value k-point, away from Γ, VASP relaxed eleven defect structures with PBEsol, and then, with r²SCAN, the best at each charge that the defect held. A relaxation stops, often at its first step in the second functional, once it is predicted to gain under 4 meV more in the first or 8 meV in the second, and that gain is counted. One that runs out of steps may have up to 50 meV left. The size correction (after Kumagai and Oba) uses a static permittivity of 9.5.", "Each charge's spin was chosen at a k-point that splits degenerate levels, and in PBEsol unless another came close there, so a higher one may be the true one. Only the nearest neighbours are listed, so longer bonds may be left out.", "The remaining notes are on the crystal's structure and ground state.", "The gap in r²SCAN is typically 20 to 30% too narrow, by our tests."], "caution": "Some of these results are doubtful; see the notes after them.", "values": {"host_band_gap_eV": 3.06, "stable_charges": [2, 1, 0], "further_charges_may_be_stable": true, "transition_levels": [{"charges": "+2/+1", "above_valence_band_eV": 1.68, "below_conduction_band_eV": 1.38}, {"charges": "+1/0", "above_valence_band_eV": 2.61, "below_conduction_band_eV": 0.44}], "capture_of_a_carrier": {"charge_before": 1, "captures": "hole", "zero_phonon_line_eV": 1.68, "relaxation_energy_eV": 0.36, "mean_phonon_energy_meV": 26, "huang_rhys_factor": 14.0, "classical_barrier_to_nonradiative_capture_eV": 1.19, "emission_peak_if_radiative_eV": 1.32, "emission_width_at_300_K_eV": 0.34}}, "structure": {"cell": {"a": 5.666}, "sites": [["Zn", "4a", 0, 0, 0], ["Se", "4c", 0.25, 0.25, 0.25]], "relaxed_in": "r²SCAN", "starting_structure": "a measured one from the Crystallography Open Database"}, "ground_state": {"method": "r²SCAN", "program": "our DFT code", "energy_above_hull_meV_per_atom": 0, "magnetic_order": "none"}, "notes_on_the_results": {"notes": ["VASP then relaxed the perfect cell and three of the defect's structures in DD-RSH-CAM, on the same lattice. The perfect cell's atoms hardly moved. The valence-band top is the perfect cell's highest level, moved by r²SCAN's step from its k-point to the true top, and the gap of 3.1 eV is DD-RSH-CAM's by our DFT code. DD-RSH-CAM's share of exact exchange falls from 100% at short range to 16% at long range, which is the inverse of the crystal's electronic permittivity, and is half way between at 0.4 Å.", "With r²SCAN, VASP also relaxed the states that are stable or nearly so in a larger supercell, of 128 atoms whose images lie 16.0 Å apart, and corrected them likewise. That changed their energies by +0.02 eV at +2, 0.00 eV at +1 and −0.04 eV at 0. DD-RSH-CAM wasn't run in that cell, and its energies at those charges are given the same changes.", "As the Fermi level rises through the gap, the defect's charge goes from +2 to +1, then 0. (+2/+1) lies 1.68 eV above the valence-band top and 1.38 eV below the conduction-band bottom. (+1/0) lies 2.61 eV above the valence-band top and 0.44 eV below the conduction-band bottom. No negative state was found to be stable in the gap.", "Counting from the valence-band top, the study from r²SCAN's energies, in HSE06's gap of 2.4 eV, has (+2/+1) at 1.35 eV; (+1/0) at 2.16 eV. That puts (+2/+1) 1.07 eV and (+1/0) 0.26 eV below HSE06's conduction-band bottom.", "At a charge of +2, it has 4 Se at 2.53 Å, where Zn had 4 Se at 2.45 Å. At a charge of +1, with one unpaired electron and 88% of the atoms' spin on one Zr, it has 4 Se at 2.59 Å, where Zn had 4 Se at 2.45 Å. At a charge of 0, with two unpaired electrons and 86% of the atoms' spin on one Zr, it has 4 Se at 2.60 Å, where Zn had 4 Se at 2.45 Å.", "The defect's own relaxation in DD-RSH-CAM gained 0.02 eV at +2, 0.03 eV at +1 and 0.00 eV at 0.", "At a charge of +1 the defect can capture a hole from the valence-band top, which frees 1.68 eV. The atoms then move, by 1.9 amu^½ Å in mass-weighted distance, and give 0.36 eV to phonons, so the emission peaks at 1.32 eV. Of that relaxation, 0.13 eV is the correction for the cell's size, mostly for the ions' polarisation beyond it. The motion and its forces are only those within the cell. By the forces that set off that motion, the phonons' mean energy is 26 meV, and so the Huang–Rhys factor is 14. That makes the band 0.23 eV wide at half its height in the cold, and 0.34 eV at 300 K. The two states' parabolas cross 1.2 eV up, which is the classical barrier to capture without light. Any error in DD-RSH-CAM's gap passes into these energies. Stiff modes rule the phonons' mean energy, so the Huang–Rhys factor is a lower bound. This isn't the light of a transition within Zr's own d or f shells, which wasn't calculated. This hybrid's light wasn't checked against measurement.", "Where Zr has a partly filled d or f shell, its levels are less sure, since its starting structures and spins come from semilocal functionals, and a hybrid too can misplace such a shell. No run was made at a negative charge, since the search stops where PBEsol shows no level of the defect's own for more electrons, so such a state isn't ruled out.", "The functionals r²SCAN, HSE06 and DD-RSH-CAM agree that this defect can turn positive (a donor level), and that it is stable at a charge of +2, +1 and 0. A level counts here however deep it is, and needn't dope the crystal. Further charges may be stable in each. Of the levels that can be compared, (+1/0) differs most: r²SCAN, HSE06 and DD-RSH-CAM put it 89%, 94% and 85% of the way up their gaps, and differ by 9% of the gap. These results aren't independent: each hybrid starts from r²SCAN's structures and spins and tries no other charge, and r²SCAN takes HSE06's band edges.", "Across a series of dopants on Zn's site in this crystal, r²SCAN, HSE06 and DD-RSH-CAM mostly agree on the trend of the levels that all three give as values. Among 9 dopants, 42 pairs of those levels have the same charges and lie at least 5% of the gap apart in some functional, and all three put 40 of these pairs in the same order. That leaves out any level that one of them doesn't settle, on which they may agree less. On whether a dopant can turn positive, negative, both or neither anywhere in the gap, they agree for 8 of the 11 whose stable charges all three give."]}, "run_times": {"this_property": ["Our DFT code, r²SCAN DFPT permittivity and Born charges with their ground state (2 atoms, 7×7×7 k-mesh, 10×10×10 k-mesh for the density and further k-points of its own for the field's response): 10 s on 4 vCPUs (Intel Xeon).", "Our DFT code, RPA@r²SCAN dielectric matrix at one q-point with its ground state (2 atoms, 2×2×2 k-mesh, 408 empty bands, 150 eV screening cutoff): 2 s on 4 vCPUs (AMD EPYC).", "Our DFT code, DD-RSH-CAM single point (2 atoms, 6×6×6 k-mesh): 6 s on 16 vCPUs (AMD EPYC).", "Our DFT code, r²SCAN single point (2 atoms, 6×6×6 k-mesh): 4 s on 4 vCPUs (Intel Xeon).", "Our DFT code, HSE06 single point (2 atoms, 6×6×6 k-mesh): 4 s on 16 vCPUs (Intel Xeon).", "Our DFT code, r²SCAN single point with band energies (2 atoms, 7×7×7 k-mesh, bands at 4 k-points): 4 s on 4 vCPUs (Intel Xeon).", "Our DFT code, r²SCAN DFPT Γ-point phonons, permittivity and Born charges with their ground state (2 atoms, 7×7×7 k-mesh, 10×10×10 k-mesh for the density and further k-points of its own for the field's response): 21 s on 4 vCPUs (Intel Xeon).", "pydefect, finite-size charge corrections, 13 runs: 2 to 3 s each on 4 vCPUs (AMD EPYC), summing to 29 s.", "Its runs, timed or not, include those on the perfect crystal, and the semilocal search for the defect's structures."]}}